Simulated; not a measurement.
{"formula": "CsZn2AsH2", "space_group": "Cmcm", "property": "spin–orbit splittings at the band edges", "method": {"name": "r²SCAN with spin–orbit coupling", "program": "dft", "known_error": "In our tests on 11 semiconductors with no atom heavier than tellurium, r²SCAN's split-off energies were typically 5% under the measured ones (in Carrier and Wei, arXiv:cond-mat/0403409), while its gaps are usually too narrow, and its spin splittings have had only one test against measurement (Sakano et al., arXiv:1205.3005)."}, "notes": ["The bands, and so the gap, were made self-consistent with spin–orbit coupling, with no atom moved.", "The crystal has an inversion, which with time reversal keeps every level twofold, so no band's spins are split.", "Coordinates of k are in the reciprocal axes of the conventional cell.", "The remaining notes are on the crystal's structure and ground state.", "The gap in r²SCAN is typically 20 to 30% too narrow, by our tests."], "structure": {"cell": {"a": 7.897, "b": 13.571, "c": 5.034}, "sites": [["Cs", "4c", 0, 0.1804, 0.25], ["Zn", "8e", 0.3317, 0, 0], ["As", "4c", 0, 0.6284, 0.25], ["H", "8g", 0.2013, 0.9517, 0.25]], "relaxed_in": "r²SCAN", "starting_structure": "a calculated one from the Alexandria database"}, "values": {"r²SCAN_gap_without_the_coupling_eV": 2.09, "r²SCAN_gap_with_the_coupling_eV": 2.08, "valence_top_at": "Γ", "conduction_bottom_at": "near k = (0.5, 0, 0)", "valence_spin_splitting_meV": 0, "valence_spin_splitting_coefficient_α_eV_Å": 0, "conduction_spin_splitting_meV": 0, "conduction_spin_splitting_coefficient_α_eV_Å": 0}, "ground_state": {"method": "r²SCAN", "program": "dft", "energy_above_hull_meV_per_atom": 19, "magnetic_order": "none"}, "notes_on_the_results": {"notes": ["Without the coupling, neither edge is a threefold level that lies clear of the other bands, so no split-off energy is given.", "The remaining notes are on the crystal's structure and ground state.", "The crystal's relaxation began in space group P2_1/m with 12 atoms in the primitive cell, and ended within 0.03 Å of the higher symmetry of space group Cmcm."]}, "run_times": {"this_property": ["r²SCAN+SOC single point with band energies (12 atoms, 45 k-points, with a search for the band edges over many further k-points): 17 s on 16 vCPUs (Intel Xeon)."]}}